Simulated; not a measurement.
{"formula": "CuMn2GeS4", "space_group": "I-42m", "property": "electric field gradients and quadrupole couplings", "method": {"name": "r²SCAN", "program": "dft", "known_error": "In our tests on 74 crystals, none a known magnet or with a U, 83 quadrupole couplings lay typically 10% from the measured ones, but small ones can be far off, and in four salts with nearly degenerate d orbitals Fe's Mössbauer splittings were mostly 1.6 to 3 times too large."}, "notes": ["The gradients are for atoms at rest. Vzz is the tensor's principal value of largest size. A coupling is the size of eQVzz/h, for the isotope's tabulated quadrupole moment Q (Stone, IAEA, INDC(NDS)-0833, 2021).", "The gradients are those of the magnetic state, whose order, uneven filling of the orbitals or slight distortion can give a site a gradient or an asymmetry that the structure's symmetry forbids. Where it makes a site's atoms differ, the largest is given. An NQR line leaves out the hyperfine field of that order, which would split it.", "The remaining notes are on the crystal's structure and ground state.", "r²SCAN can give a metal moments that are too large, or that the real one lacks, and can choose the wrong order."], "caution": "Some of these results are doubtful; see the notes after them.", "values": {"sites": {"Cu": {"Vzz_1e21_V_per_m2": 1.51, "asymmetry": 0.0, "Vzz_axis": "along c", "isotope": "63Cu", "quadrupole_coupling_size_MHz": 8.05, "highest_NQR_line_MHz": 4.03}, "Mn": {"Vzz_1e21_V_per_m2": -0.54, "asymmetry": 0.0, "isotope": "55Mn", "quadrupole_coupling_size_MHz": 4.31, "highest_NQR_line_MHz": 1.29}, "Ge": {"Vzz_1e21_V_per_m2": -0.14, "asymmetry": 0.0, "isotope": "73Ge", "quadrupole_coupling_size_MHz": 0.667, "highest_NQR_line_MHz": 0.111}, "S": {"Vzz_1e21_V_per_m2": 9.49, "asymmetry": 0.19, "isotope": "33S", "quadrupole_coupling_size_MHz": 15.9, "highest_NQR_line_MHz": 8.01}}}, "structure": {"cell": {"a": 5.459, "c": 11.101}, "sites": [["Cu", "2a", 0, 0, 0], ["Mn", "4d", 0, 0.5, 0.25], ["Ge", "2b", 0, 0, 0.5], ["S", "8i", 0.2435, 0.2435, 0.1219]], "relaxed_in": "r²SCAN", "starting_structure": "a calculated one from the Open Quantum Materials Database"}, "ground_state": {"method": "r²SCAN", "program": "dft", "energy_above_hull_meV_per_atom": 105, "magnetic_order": "ferromagnetic", "kind_of_order_is_decided_in_this_method": false}, "notes_on_the_results": {"notes": ["By Löwdin's projections, Cu's d orbitals hold 9.79 electrons, and dxy + dx²−y² − (dxz + dyz)/2 − dz² is +0.02, with z along the axis of Vzz. These counts move charge from anions to cations, so they compare only between sites with like neighbours, and to about 0.03 electron. A positive imbalance makes Vzz more positive, but uneven p orbitals, which aren't counted, often outweigh it.", "At Mn, Ge and S, a coarser mesh of k-points may change the gradient by up to a quarter, or by 0.04 × 10²¹ V/m² where it is small.", "The remaining notes are on the crystal's structure and ground state.", "The magnetic order is undecided, since the lowest states are too close to rank with confidence.", "The ground state's bands, in r²SCAN, touch or overlap only slightly, and that functional can close a real gap."]}, "run_times": {"this_property": ["r²SCAN single point with electric field gradients, 2 runs (8 atoms, spin-polarised): 42 s (1,152 k-points) and 96 s (15×15×15 k-mesh) on 16 vCPUs (AMD EPYC).", "r²SCAN single point (8 atoms, 600 k-points, spin-polarised): 2.1 min on 4 vCPUs (AMD EPYC).", "Together these used 45 vCPU-minutes."]}}